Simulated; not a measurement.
{"reaction": "Al(OEt)3 → Al(OEt)2 + OEt", "what": "Loss of OEt from triethoxoaluminium as a radical, in the gas", "ligands": {"OEt": "ethoxo"}, "about": "Each species is calculated as one uncharged molecule in vacuum, in its lowest form found, whatever its form in a real solid, liquid or vapour. Molecules are chosen to fill series, and some have never been made.", "series": ["Loss of OEt from M(OEt)3 as a radical, in the gas", "Loss of X from AlX3 as a radical, in the gas", "Loss of OEt from Al(OEt)Z2 as a radical, in the gas"], "method": {"program": "The DFT code, in Gaussian basis sets, with all electrons and scalar relativity (X2C).", "structures": "Shapes, conformers and spins were searched with the learned potential OrbMol-v2. The lowest few of each spin were then relaxed in PBE0-D3(BJ), which also gave the harmonic vibrations. That used x2c-TZVPPall on C and H, and the energies' basis on other atoms.", "energies": "Single points on those structures, each with a search for lower electronic states, in x2c-TZVPPall (quadruple zeta from K on) with added diffuse functions, and with no counterpoise correction. Open shells are unrestricted, and so is a singlet where that lowers it. Each species has the spin that is lowest in ωB97M-V, which is the main method. ωB97M(2) is a double hybrid.", "CCSD(T)": "On restricted Hartree–Fock orbitals, in x2c-TZVPPall, plus MP2's change on going to x2c-QZVPPall with added diffuse functions. Hf to Hg instead have cc-pwCVTZ-PP and cc-pwCVQZ-PP, with core potentials. The valence is correlated, with any shells just under it, and the rest is frozen. It isn't extrapolated to a complete basis.", "thermal_terms": "An ideal gas at 1 bar, of rigid rotors with PBE0-D3(BJ)'s unscaled harmonic vibrations. The entropy of modes under about 100 cm⁻¹ is damped by Grimme's formula. Only one conformer counts, so entropies and free energies of floppy molecules are rough. All the methods share these terms, and the spin–orbit shift.", "charges_and_bond_orders": "Intrinsic charges and spin populations come from the DFT code's own form of intrinsic atomic orbitals, and bond orders are Wiberg–Mayer indices in similar orbitals.", "spin_orbit_coupling": "Only degenerate radicals' first-order lowering is counted, from their PBE0 orbitals, or for a free atom from the DFT code's built-in PBE atom."}, "check_against_measurements": "This reaction counts as unchecked, as the check had too few cases like it. On 36 measured main-group bond enthalpies (nearly all to H, halogens or alkyls, and none of them to Ga or In), ωB97M-V is off by a mean of 10 kJ/mol (3.1%), and passes the marks that were set beforehand.", "check_of_the_search": "Of 139 random reactions that were searched again, with 2.5 times the effort and other random starts, 0 of 263 species and 2 of 32 saddles came out over 4 kJ/mol lower. The largest fall in a barrier was 41 kJ/mol (13%). The reaction enthalpies moved by a mean of 0.1 kJ/mol (0.04%). That leaves out 1 whose repeat hadn't ended.", "products_less_reactants": {"enthalpy_at_298_K_kJ_per_mol": {"ωB97M-V": 481.3, "PBE0-D3(BJ)": 447.0, "r²SCAN-D4": 445.7, "ωB97M(2)": 474.8, "CCSD(T)": 484.2}, "agreement": "The 5 values agree on its sign. They span 39 kJ/mol, or 8% of ωB97M-V's.", "its_parts_kJ_per_mol": {"ωB97M-V electronic energy": 497.7, "spin–orbit shift": 0.0, "PBE0-D3(BJ) zero-point energy": -18.8, "heating to 298 K": 2.4}, "PBE0-D3(BJ)_entropy_at_298_K_J_per_mol_K": 206, "ωB97M-V_Gibbs_energy_at_1_bar_kJ_per_mol": {"298 K": 420, "500 K": 376, "700 K": 331}, "D3(BJ)_dispersion's_part_of_PBE0's_value_kJ_per_mol": 8.7}, "the_broken_bond_in_PBE0-D3(BJ)": {"ligand": "OEt", "distances_Å": {"Al–O": 1.682}, "bond_order": 0.79, "relaxed_force_constant_N_per_m": 405, "ligand's_intrinsic_charge_e": -0.49, "ligand's_Bader_charge_e": -0.84, "electronic_energy_to_part_the_unrelaxed_fragments_kJ_per_mol": 471, "their_relaxation_afterwards_kJ_per_mol": {"the rest": -2, "the ligand": -6}}, "ceilings_on_the_rate": {"method": "A rough ceiling, as no path was searched: the equilibrium constant, times the rate at which the two products would rejoin if every collision of hard spheres 5 Å across did so, and at most kT/h. A barrier to rejoining, a change of spin or the need to line up makes the real rate lower, perhaps by powers of ten. It's the forward rate alone, in the high-pressure limit, so a small molecule at a reactor's pressure can be far slower, and a surface far faster. The rates aren't checked against measurements, and an error of 10 kJ/mol changes one 8-fold at 300 °C. The methods share their entropies, whose error can be tenfold too, and isn't in the spread.", "200 °C": {"log10_of_the_rate_per_s": {"ωB97M-V": -32.3, "PBE0-D3(BJ)": -28.5, "r²SCAN-D4": -28.4, "ωB97M(2)": -31.6, "CCSD(T)": -32.6}, "spread_across_methods_in_powers_of_ten": 4.3, "in_ωB97M-V": {"set_by": "the products' parting", "ΔH_kJ_per_mol": 481, "log10_of_the_prefactor_of_exp(−ΔH/RT)_per_s": 20.8}}, "300 °C": {"log10_of_the_rate_per_s": {"ωB97M-V": -23.0, "PBE0-D3(BJ)": -19.8, "r²SCAN-D4": -19.7, "ωB97M(2)": -22.4, "CCSD(T)": -23.2}, "spread_across_methods_in_powers_of_ten": 3.5, "in_ωB97M-V": {"set_by": "the products' parting", "ΔH_kJ_per_mol": 480, "log10_of_the_prefactor_of_exp(−ΔH/RT)_per_s": 20.8}}, "400 °C": {"log10_of_the_rate_per_s": {"ωB97M-V": -16.4, "PBE0-D3(BJ)": -13.7, "r²SCAN-D4": -13.6, "ωB97M(2)": -15.9, "CCSD(T)": -16.6}, "spread_across_methods_in_powers_of_ten": 3.0, "in_ωB97M-V": {"set_by": "the products' parting", "ΔH_kJ_per_mol": 479, "log10_of_the_prefactor_of_exp(−ΔH/RT)_per_s": 20.8}}}, "species": [{"species": "Al(OEt)3", "name": "triethoxoaluminium", "formula": "C6H15AlO3", "spin": "singlet", "starts_relaxed": {"by the learned potential": 48, "by DFT, until clearly higher": 3}, "in_PBE0-D3(BJ)": {"bonds_to_the_centre": [{"ligand": "OEt", "count": 3, "distances_Å": {"Al–O": 1.681}, "bond_order": 0.79, "relaxed_force_constant_N_per_m": 406, "ligand's_intrinsic_charge_e": -0.49}], "angles_degrees": {"O–Al–O": [120]}, "centre's_charge_e": {"intrinsic": 1.46, "Bader": 2.52}, "dipole_moment_D": 0.33, "highest_filled_level_eV": -7.86, "orbital_gap_eV": 7.45, "zero_point_energy_kJ_per_mol": 557.6, "entropy_at_298_K_J_per_mol_K": 498, "strongest_harmonic_infrared_bands_[cm⁻¹,km/mol]": [[775, 151], [1177, 171], [1206, 842], [3014, 214], [3122, 184]], "atoms_Å": "Al 0.000 0.000 0.000; C 3.051 0.035 -1.474; C 2.392 1.256 -0.869; O 0.999 1.114 -0.765; H 2.645 -0.167 -2.467; H 4.129 0.186 -1.570; H 2.886 -0.842 -0.844; H 2.826 1.460 0.117; H 2.590 2.134 -1.493; C -2.267 0.768 -2.423; C -2.496 0.953 -0.939; O -1.670 0.118 -0.168; H -1.240 1.032 -2.688; H -2.941 1.404 -3.002; H -2.446 -0.270 -2.711; H -2.333 2.003 -0.668; H -3.535 0.716 -0.689; C -0.558 -3.284 0.720; C 0.101 -2.293 1.655; O 0.665 -1.209 0.963; H -0.961 -4.133 1.278; H 0.164 -3.663 -0.006; H -1.382 -2.811 0.181; H -0.630 -1.936 2.390; H 0.904 -2.784 2.214"}}, {"species": "Al(OEt)2", "name": "diethoxoaluminium", "formula": "C4H10AlO2", "spin": "doublet", "⟨S²⟩_in_ωB97M-V": 0.751, "starts_relaxed": {"by the learned potential": 32, "by DFT, until clearly higher": 3}, "in_PBE0-D3(BJ)": {"bonds_to_the_centre": [{"ligand": "OEt", "count": 2, "distances_Å": {"Al–O": 1.694}, "bond_order": 0.83, "relaxed_force_constant_N_per_m": 364, "ligand's_intrinsic_charge_e": -0.49}], "angles_degrees": {"O–Al–O": [119]}, "centre's_charge_e": {"intrinsic": 0.97, "Bader": 1.71}, "centre's_intrinsic_spin_population": 0.88, "dipole_moment_D": 1.09, "highest_filled_level_eV": -5.91, "orbital_gap_eV": 3.52, "zero_point_energy_kJ_per_mol": 369.6, "entropy_at_298_K_J_per_mol_K": 425, "strongest_harmonic_infrared_bands_[cm⁻¹,km/mol]": [[1171, 182], [1192, 338], [1201, 149], [3002, 73], [3123, 95]], "atoms_Å": "Al 0.000 0.000 0.000; C 3.648 -1.215 0.006; C 2.788 -0.190 0.710; O 1.684 0.164 -0.079; H 3.089 -2.138 -0.163; H 3.979 -0.835 -0.962; H 4.531 -1.453 0.604; H 2.468 -0.579 1.685; H 3.375 0.715 0.906; C 0.126 0.321 -3.423; C -0.690 1.204 -2.504; O -0.946 0.590 -1.265; H 0.285 0.810 -4.386; H -0.389 -0.625 -3.600; H 1.103 0.108 -2.983; H -0.170 2.157 -2.349; H -1.655 1.436 -2.966"}}, {"species": "OEt", "name": "ethoxyl radical", "formula": "C2H5O", "smiles": "CC[O]", "spin": "doublet", "⟨S²⟩_in_ωB97M-V": 0.754}], "run_times": ["search over shapes, conformers and spins, with the learned potential OrbMol-v2, 3 runs (8 to 25 atoms): 22 to 149 s each on 4 vCPUs (AMD EPYC, Intel Xeon).", "PBE0-D3(BJ) relaxations and vibrations, in the DFT code, 2 runs (17 to 25 atoms): 204 to 287 s each on 8 vCPUs (AMD EPYC).", "single points in four functionals, with PBE0's charges and bond orders, in the DFT code, 2 runs (17 to 25 atoms): 55 to 148 s each on 8 vCPUs (AMD EPYC).", "PBE0-D3(BJ) relaxations and vibrations, in the DFT code (8 atoms): 45 s on 4 vCPUs (AMD EPYC).", "single points in four functionals, with PBE0's charges and bond orders, in the DFT code (8 atoms): 31 s on 4 vCPUs (AMD EPYC).", "CCSD(T) in a triple-zeta basis, and MP2 in a quadruple-zeta one, in the DFT code (25 atoms): 25 s on one H200.", "CCSD(T) in a triple-zeta basis, and MP2 in a quadruple-zeta one, in the DFT code (17 atoms): 728 s on 16 vCPUs (AMD EPYC).", "CCSD(T) in a triple-zeta basis, and MP2 in a quadruple-zeta one, in the DFT code (8 atoms): 27 s on 8 vCPUs (AMD EPYC).", "PBE0-D3(BJ) single points of the two unrelaxed fragments, in the DFT code (17 atoms): 8 s on 8 vCPUs (AMD EPYC)."]}